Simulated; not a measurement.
{"fragment": "CH2CHC", "formula": "C3H3", "face": "Pt(111)", "about": "Part of a network of reactions for the thermal atomic layer deposition of Pt on itself. The slab was cut from the crystal at rev-vdW-DF2's lattice (a = 3.954 Å), and is 6.8 Å thick, with its lowest 50% of atoms held. In rev-vdW-DF2's tests of this slab with Cl, CO and an adatom, a finer k-mesh than the energies' moved an energy of adsorption by up to 0.02 eV (1.5%), a wider cell (where the site was the same) by 0.03 eV (1.7%), and more held layers by 0.04 eV (2.7%), where the percentages are of those energies' mean size.", "method": "Plane-wave PAW DFT. rev-vdW-DF2 made the structures and vibrations, from starts that learned potentials proposed, and r²SCAN+rVV10, optB88-vdW and RPBE are single points on those structures. optB88-vdW is close kin to rev-vdW-DF2, so their agreement shows little, and RPBE has no dispersion, so it binds large fragments too weakly. A star marks what is adsorbed. Each fragment is alone in its cell on a clean face, where a film that grows is crowded and rough. Energies are electronic, with no zero-point energy unless they say so. The slab is Pt76, with its lowest 38 atoms held, in a cell of 1.29 nm² by 25 Å, with a dipole correction. Its k-mesh is 2×2 shifted for structures and 3×3 shifted for energies, which are extrapolated from a Gaussian smearing of 0.2 eV. Each energy had a search for lower electronic states. rev-vdW-DF2's also tested for a magnet, and the other methods have spin only where it found one. Free molecules and solids were relaxed in rev-vdW-DF2 too, in cells and meshes of their own, and each method has one cutoff for them and the slab. Atoms count as bonded within 1.22 times the sum of their covalent radii plus 0.1 Å, and hollows of different stacking aren't told apart. Wavenumbers are with the slab held still, so by the reduced mass the stretch of a bond to one of its atoms is too low, by up to about half where that atom is much the lighter.", "search": "The learned potential PET-MAD relaxed 112 starts, which were made by docking it at random sites. It then tried 64 changes to the lowest. Another learned potential relaxed 144 more starts. DFT relaxed 3 of the proposed structures.", "known_errors": ["Against 9 binding energies of H, O and small molecules on Ru, Rh and Ir, derived from measurements, the mean absolute error was 0.33 eV (29% of the mean size) in rev-vdW-DF2, 0.49 (43%) in r²SCAN+rVV10, 0.33 (29%) in optB88-vdW and 0.29 (25%) in RPBE. In rev-vdW-DF2, all of them were too strong. RPBE's error is mostly that of NH₃ and two alkanes, which it binds too weakly or not at all. In rev-vdW-DF2, 7 differences between them of over 0.2 eV (0.61 on average) were 25% off, and 100% had the right sign. So rev-vdW-DF2 missed our pass mark (0.2 eV and 25%, with differences under 50% off and 85% right in sign). Trends between faces are barely tested. No measured case had a halogen, a precursor or a large ligand, or was on Mo or a compound.", "A random 75 early fragments were searched again, about three times as hard and from another seed. In rev-vdW-DF2 that found a state over 0.1 eV lower (3% of a mean formation energy) in 6 of them, by at most 0.8 eV. The larger ones among them had had about 50 to 65 starts on PET-MAD, where later ones have 112."], "first_starts_that_became_something_else_on_PET-MAD": {"cyclo[CCH2CH]*": 1}, "formation_energy_eV": {"reaction": "3 CH4(g) → CH2CHC* + 4.5 H2(g)", "rev-vdW-DF2": 2.57, "r²SCAN+rVV10": 2.64, "optB88-vdW": 2.67, "RPBE": 3.75, "range": "1.18 eV, 41% of their mean size (0.10 eV without RPBE)", "signs": "agree"}, "in_rev-vdW-DF2": {"bonded": "C to 3 Pt; C to 1 Pt (×2)", "bonds_to_the_slab_Å": {"C1–Pt(s)": [1.97, 1.98, 2.13], "C2–Pt(s)": [2.17], "C4–Pt(s)": [2.12]}, "own_bonds_Å": {"C1–C2": 1.43, "C2–H3": 1.1, "C2–C4": 1.5, "C4–H5": 1.1, "C4–H6": 1.1}, "bader_charge_e": -0.13, "bader_charges_e": {"C1": -0.24, "C2": -0.03, "H3": 0.08, "C4": -0.05, "H5": 0.06, "H6": 0.05}, "work_function_eV": {"clean": 5.95, "with_it": 5.44}, "d_band_centre_of_the_bonded_atoms_when_clean_eV": -2.18, "largest_move_of_a_slab_atom_Å": 0.21, "wavenumbers_cm-1": "183 272 353 421 447 519 619 716 813 952 1020 1069 1141 1302 1387 2958 3025 3039", "poses_and_their_eV_above_it_on_the_structures_mesh": [["C to 3 Pt; C to 1 Pt (×2)", 0.0], ["C to 3 Pt; C to 1 Pt (×2)", 0.21], ["C to 3 Pt", 0.22]], "structure_Å": "C1 0.00 0.00 1.14; C2 -0.94 0.63 2.01; H3 -0.62 1.38 2.74; C4 -2.30 0.00 2.15; H5 -2.27 -1.02 2.54; H6 -2.99 0.64 2.72; Pt(s) -0.53 -1.54 0.02; Pt(s) -0.98 1.52 0.02; Pt(s) 1.73 0.26 0.21; Pt(s) -3.09 -0.27 0.20"}, "run_times": ["a search for a fragment's poses with the learned potential PET-MAD (82 atoms): 466 s on 16 vCPUs (AMD EPYC).", "relaxations with a learned potential, and not DFT (82 atoms): 10 s on one shared H100.", "rev-vdW-DF2 relaxation of a slab, 4 runs (76 to 82 atoms): 85 to 597 s each on 16 vCPUs (AMD EPYC, Intel Xeon).", "rev-vdW-DF2 single point on a slab, with a search for lower electronic states, 3 runs (76 to 82 atoms): 26 to 541 s each on 16 vCPUs (AMD EPYC).", "r²SCAN+rVV10 single point on a slab, with a search for lower electronic states, 2 runs (76 to 82 atoms): 201 to 589 s each on 16 vCPUs (AMD EPYC, Intel Xeon).", "optB88-vdW single point on a slab, with a search for lower electronic states, 2 runs (76 to 82 atoms): 106 to 156 s each on 16 vCPUs (AMD EPYC, Intel Xeon).", "RPBE single point on a slab, with a search for lower electronic states, 2 runs (76 to 82 atoms): 79 to 88 s each on 16 vCPUs (AMD EPYC, Intel Xeon).", "rev-vdW-DF2 force constants of an adsorbate by finite differences in the DFT code (82 atoms): 2,947 s on 16 vCPUs (Intel Xeon)."]}